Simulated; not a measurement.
{"formula": "Mg5PdAu4", "space_group": "P4/mmm", "property": "Bader charges", "method": {"name": "r²SCAN, with Bader's analysis of the density", "program": "our DFT code", "known_error": "In our tests on over 100 crystals, our DFT code's and VASP's mean charges of an element differed by 0.01 e in the median, and by about 0.3 e at most, in perchlorates, where our DFT code's match a calculation with all the electrons."}, "notes": ["A Bader charge is not an oxidation state: in a salt it's usually smaller, and in an alloy it also counts how the atoms share the space.", "Our own script averages the atoms' charges, and gives any maximum of the density on a bond between two like atoms of a non-metal or metalloid to those atoms.", "Electrons between the atoms, as in an electride, count as an atom's unless the density has a maximum there.", "The values leave out spin–orbit coupling."], "values": {"mean_charges_e": {"Mg": 1.61, "Pd": -1.62, "Au": -1.61}, "mean_basin_volumes_Å3": {"Mg": 5.6, "Pd": 26.8, "Au": 29.1}}, "structure": {"cell": {"a": 3.234, "c": 16.38}, "sites": [["Mg", "1a", 0, 0, 0], ["Mg", "2g", 0, 0, 0.2035], ["Mg", "2g", 0, 0, 0.4062], ["Pd", "1d", 0.5, 0.5, 0.5], ["Au", "2h", 0.5, 0.5, 0.1018], ["Au", "2h", 0.5, 0.5, 0.3056]], "relaxed_in": "r²SCAN", "starting_structure": "a calculated one from the Alexandria database"}, "ground_state": {"method": "r²SCAN", "program": "our DFT code", "energy_above_hull_meV_per_atom": 1, "magnetic_order": "none"}, "run_times": {"this_property": ["Our DFT code, r²SCAN single point with Bader charges (10 atoms, 484 k-points): 20 s on 4 vCPUs (AMD EPYC)."]}}